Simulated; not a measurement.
{"formula": "Na2CaRuCl8", "space_group": "P2/m", "property": "relaxed structure and formation energy", "method": {"name": "r²SCAN+rVV10", "program": "dft"}, "notes": ["A learned potential took the relaxation's first steps, and DFT finished it. No distortion of lower symmetry was looked for, except any that an order of spins or orbitals brings, so the crystal may be unstable against one.", "The hull is built from a list of measured and predicted phases of these elements, in the same method. Most of those were relaxed by a learned potential and then loosely by DFT, which in a few left the potential's cell as it was.", "In our tests the cohesive energies of 22 transition metals missed by 0.4 eV per atom on average, and a compound carries its elements' errors in proportion.", "A label such as Cl1 counts that element's sites, in the structure's order.", "The formation energy is relative to bcc Na, fcc Ca, hcp Ru and Cl₂ molecules.", "Our list of phases has no other structure of this formula, so none was compared.", "Its gap is called direct or indirect in the zone of the magnetic cell, which is twice as large as the crystal's primitive cell and folds its bands.", "Without a U, the gap in r²SCAN+rVV10 of a compound with moments on an open d shell can be several times too narrow.", "The calculation leaves out spin–orbit coupling, which is strong on Ru, and can change or remove the moments, and with them the order and any gap.", "r²SCAN+rVV10 can choose the wrong magnetic order, or give one to a crystal that really has none."], "values": {"formation_energy_eV_per_atom": -1.695, "energy_above_hull_meV_per_atom": 64, "cohesive_energy_eV_per_atom": 3.5, "band_gap_eV": 0.67, "gap_is_direct": false, "least_direct_gap_eV": 0.69, "density_g_per_cm3": 2.62, "volume_Å3_per_atom": 24.83, "magnetic_order": "antiferromagnetic", "kind_of_order_is_decided_in_this_method": true, "net_moment_μB_per_formula_unit": 0.0, "dimensions_of_bonding": 3, "is_polar": false, "nearest_neighbours_Å": {"Ru–Cl": 2.31, "Ca–Cl": 2.61, "Na–Cl": 2.64}, "neighbours": {"Na": "6 Cl (2 at 2.64, 2 at 2.80 and 2 at 2.87 Å) [NaCl₆ octahedron, angles 83 to 95°]", "Ca": "6 Cl (2 at 2.61 and 4 at 2.81 Å) [CaCl₆ octahedron, angles 72 to 108°]", "Ru": "6 Cl (2 at 2.31 and 4 at 2.36 Å) [RuCl₆ octahedron]", "Cl1": "1 Ca at 2.61 Å and 2 Na at 2.64 Å", "Cl2": "1 Ru at 2.31 Å and 2 Na at 2.87 Å", "Cl3": "1 Ru at 2.36 Å, 1 Na at 2.80 Å and 1 Ca at 2.81 Å"}, "shortest_distances_of_other_pairs_Å": {"Na–Na": 3.94, "Ca–Ru": 3.95}, "lowest_mixture_of_other_formulas": [{"formula": "Na2RuCl6", "space_group": "P2_1/c", "share_of_atoms": 0.75, "formation_energy_eV_per_atom": -1.409, "structure_is_from": "Alexandria"}, {"formula": "CaCl2", "space_group": "Pbca", "share_of_atoms": 0.25, "formation_energy_eV_per_atom": -2.808, "structure_is_by_analogy": true}], "energy_above_that_mixture_meV_per_atom": 64}, "structure": {"cell": {"a": 6.002, "b": 7.898, "c": 6.285, "beta": 90.84}, "sites": [["Na", "2i", 0, 0.2496, 0], ["Ca", "1g", 0.5, 0, 0.5], ["Ru", "1h", 0.5, 0.5, 0.5], ["Cl", "2m", 0.2367, 0, 0.1666], ["Cl", "2n", 0.2849, 0.5, 0.1929], ["Cl", "4o", 0.2715, 0.2878, 0.6443]], "relaxed_in": "r²SCAN+rVV10", "before_relaxation": {"source": "a calculated one from the Alexandria database", "space_group": "P2/m", "cell": {"a": 6.23, "b": 8.047, "c": 6.458, "beta": 92.02}, "sites": [["Na", "2i", 0, 0.2466, 0], ["Ca", "1g", 0.5, 0, 0.5], ["Ru", "1h", 0.5, 0.5, 0.5], ["Cl", "2m", 0.23, 0, 0.177], ["Cl", "2n", 0.2773, 0.5, 0.2029], ["Cl", "4o", 0.2866, 0.2891, 0.6464]]}}, "notes_on_the_results": {"notes": ["Through its 6 Cl, Na shares edges with 2 Na, and corners with 4 Ca and 4 Ru. Through its 6 Cl, Ca shares edges with 2 Ru, and corners with 8 Na. Through its 6 Cl, Ru shares edges with 2 Ca, and corners with 8 Na.", "The CaCl₂ in the mixture lies 10 meV per atom below a measured form, which is in space group Pnnm (COD 1011280)."], "on_the_method": {"known_error": "On compounds with a large volume per atom in our tests, it missed measured formation enthalpies by 0.06 eV per atom and volumes by 1.7% on average. Its competing phases and elements may have used any of our builds. Put on one zero, their energies agreed within 0.13 meV per atom in nine of ten, but about one magnetic run in fifty ended in another state."}}, "run_times": {"relaxation_and_ground_state": ["The learned potential PET-MAD, first guess at the structure, which DFT may not use (12 atoms): 16 s on 4 vCPUs (Intel Xeon).", "r²SCAN+rVV10 single point, 2 runs (12 atoms): 14 s (72 k-points, light settings) and 27 s (36 k-points, spin-polarised) on 4 vCPUs (Intel Xeon).", "r²SCAN+rVV10 single point, 15 runs (spin-polarised): from 6 s (12 atoms, 64 k-points, light settings) to 25 s (24 atoms, 72 k-points) on 16 vCPUs (Intel Xeon), summing to 3.3 min.", "r²SCAN+rVV10 relaxation (12 atoms, 72 k-points, spin-polarised, 6 steps): 22 s on 16 vCPUs (Intel Xeon).", "r²SCAN+rVV10 single point with band energies, 2 runs (24 atoms, 72 k-points, spin-polarised): 1.8 min (bands at 60 k-points) and 2.1 min (bands at 97 k-points) on 16 vCPUs (Intel Xeon).", "Together these used 2.1 vCPU-hours."]}}